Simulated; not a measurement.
{"formula": "CaGa2Te4", "space_group": "I-4", "property": "electric field gradients and quadrupole couplings", "method": {"name": "r²SCAN+rVV10", "program": "dft", "known_error": "In our tests on 74 crystals, 83 quadrupole couplings of various elements lay typically 10% from the measured ones, and within 25% four times in five, though small ones can be far off."}, "notes": ["The gradients are for atoms at rest. Vzz is the tensor's principal value of largest size. A coupling is the size of eQVzz/h, for the isotope's tabulated quadrupole moment Q (Stone, IAEA, INDC(NDS)-0833, 2021). A site's number counts its element's sites in the structure's order.", "Spin–orbit coupling is left out, which can move the gradients at and beside Te. In our tests it moved some heavy elements' by next to nothing, and Bi's in Bi₂Se₃ by over half.", "The remaining notes are on the crystal's structure and ground state.", "The gap in r²SCAN+rVV10 is typically 20 to 30% too narrow, by our tests.", "With spin–orbit coupling a gap in r²SCAN+rVV10 is usually too narrow, so it needn't be nearer the real one than the gap without."], "values": {"sites": {"Ca": {"Vzz_1e21_V_per_m2": 1.84, "asymmetry": 0.0, "isotope": "43Ca", "quadrupole_coupling_size_MHz": 1.81, "highest_NQR_line_MHz": 0.388}, "Ga1": {"Vzz_1e21_V_per_m2": 1.75, "asymmetry": 0.0, "Vzz_axis": "along c", "isotope": "69Ga", "quadrupole_coupling_size_MHz": 7.25, "highest_NQR_line_MHz": 3.62}, "Ga2": {"Vzz_1e21_V_per_m2": 7.45, "asymmetry": 0.0, "Vzz_axis": "along c", "isotope": "69Ga", "quadrupole_coupling_size_MHz": 30.8, "highest_NQR_line_MHz": 15.4}, "Te": {"Vzz_1e21_V_per_m2": -29.9, "asymmetry": 0.72}}}, "structure": {"cell": {"a": 7.114, "c": 9.066}, "sites": [["Ca", "2a", 0, 0, 0], ["Ga", "2b", 0, 0, 0.5], ["Ga", "2c", 0, 0.5, 0.25], ["Te", "8g", 0.2121, 0.2216, 0.3434]], "relaxed_in": "r²SCAN+rVV10", "starting_structure": "a calculated one from the Open Quantum Materials Database"}, "ground_state": {"method": "r²SCAN+rVV10", "program": "dft", "energy_above_hull_meV_per_atom": 75, "magnetic_order": "none"}, "notes_on_the_results": {"notes": ["By Löwdin's projections, Ga1's p orbital along the axis of Vzz holds 0.64 electrons, and the two across it 0.66 each on average; Ga2's p orbital along the axis of Vzz holds 0.58 electrons, and the two across it 0.68 each on average. These counts move charge from anions to cations, so they compare only between sites with like neighbours, and to about 0.03 electron. In our tests an imbalance of under 0.2 electron followed the gradient poorly.", "The remaining notes are on the crystal's structure and ground state.", "Another structure of this formula, one built by analogy with a form of SrGa₂Te₄, in space group Cccm, lies 53 meV per atom below the crystal."]}, "run_times": {"this_property": ["r²SCAN+rVV10 single point with electric field gradients (7 atoms, 192 k-points): 25 s on 4 vCPUs (Intel Xeon).", "r²SCAN+rVV10 single point (7 atoms, 192 k-points): 34 s on 4 vCPUs (Intel Xeon).", "Together these used 3.9 vCPU-minutes."]}}